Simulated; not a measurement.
{"formula": "La3Zn2Si4", "space_group": "C2/m", "property": "plasma frequency and Fermi velocity", "method": {"name": "r²SCAN", "program": "The DFT code and BoltzTraP2 26.3.1", "known_error": "In our tests on 28 metals, its plasma frequencies missed the measured ones by 13% in the median and were mostly too high, most of all in the magnets Fe and FeSn, at 1.7 and 2.6 times the measured."}, "notes": ["BoltzTraP2 interpolated the bands from 760 irreducible k-points. The sums over the Fermi surface are at 300 K, without spin–orbit coupling. The plasma frequency is Drude's, unscreened. All electrons are taken to have one mean free path λ, which isn't calculated. Correlations that make electrons heavier are left out."], "values": {"plasma_frequency_eV": 3.05, "rms_fermi_velocity_1e5_m_per_s": 4.86, "resistivity_times_mean_free_path_1e-16_ohm_m2": 26.9, "lowest_plasma_frequency_eV": 2.51, "highest_plasma_frequency_eV": 3.36, "resistivity_times_mean_free_path_along_best_axis_1e-16_ohm_m2": 23.6, "resistivity_times_mean_free_path_along_worst_axis_1e-16_ohm_m2": 35.5}, "structure": {"cell": {"a": 11.417, "b": 4.159, "c": 8.411, "beta": 96.94}, "sites": [["La", "2a", 0, 0, 0], ["La", "4i", 0.3347, 0, 0.3297], ["Zn", "4i", 0.3899, 0, 0.7209], ["Si", "4i", 0.0583, 0, 0.3917], ["Si", "4i", 0.2805, 0, 0.9461]], "relaxed_in": "r²SCAN", "starting_structure": "a calculated one from the Alexandria database"}, "ground_state": {"method": "r²SCAN", "program": "dft", "energy_above_hull_meV_per_atom": 0, "magnetic_order": "none"}, "notes_on_the_results": {"notes": ["The plasma frequency is 3.36 eV at 24° from c, 3.20 along b and 2.51 at 8° from [101], with a root mean square of 3.05. On their own k-mesh, these sums have 0.33 states per eV and atom at the Fermi level.", "The resistivity times λ is 23.6 × 10⁻¹⁶ Ω m² at 21° from c, 24.4 along b and 35.5 at 11° from [101], with a harmonic mean of 26.9."]}, "run_times": {"this_property": ["r²SCAN single point with band energies, 5 runs (9 atoms, 240 k-points): from 9 s (bands at 112 k-points) to 23 s (bands at 760 k-points) on 16 vCPUs (AMD EPYC), summing to 83 s.", "BoltzTraP2, band interpolation and Boltzmann transport, 3 runs (9 atoms): from 3 s (3 bands, 112 irreducible k-points) to 4 s (4 bands, 760 irreducible k-points) on 4 vCPUs (AMD EPYC), summing to 10 s.", "Together these used 23 vCPU-minutes."]}}